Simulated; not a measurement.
{"formula": "CaMg2FeH8", "space_group": "P-3m1", "property": "effective masses", "method": {"name": "r²SCAN without spin–orbit coupling or phonons, as the bare bands' conductivity masses, averaged over each edge's carriers at 300 K", "program": "The DFT code and BoltzTraP2 26.3.1"}, "notes": ["A carrier's mass is the harmonic mean over directions.", "The distance to the next band is the least at one k-point, among the states within 0.1 eV of the edge.", "The remaining notes are on the crystal's structure and ground state.", "The gap in r²SCAN is typically 20 to 30% too narrow, by our tests."], "caution": "Some of these results are doubtful; see the notes after them.", "values": {"electron_mass_mₑ": 0.84, "electron_masses_by_direction_mₑ": {"in the ab plane": 0.93, "along c": 0.69}, "electron_density_of_states_mass_mₑ": 1.8, "effective_density_of_conduction_states_at_300_K_per_cm3": 6.1e+19, "conduction_bottom_at": "M", "distance_to_the_next_conduction_band_eV": 1.14, "hole_mass_mₑ": 9.0, "hole_masses_by_direction_mₑ": {"in the ab plane": 11, "along c": 6.7}, "hole_density_of_states_mass_mₑ": 18, "effective_density_of_valence_states_at_300_K_per_cm3": 2e+21, "valence_top_at": "L", "distance_to_the_next_valence_band_eV": 0.02}, "structure": {"cell": {"a": 4.429, "c": 6.167}, "sites": [["Ca", "1a", 0, 0, 0], ["Mg", "2d", "1/3", "2/3", 0.3695], ["Fe", "1b", 0, 0, 0.5], ["H", "2d", "1/3", "2/3", 0.0646], ["H", "6i", 0.1618, 0.8382, 0.6517]], "relaxed_in": "r²SCAN", "starting_structure": "a calculated one, made by putting other elements into a structure from the Materials Project or the Crystallography Open Database and relaxing it with the learned potential PET-OMat"}, "ground_state": {"method": "r²SCAN", "program": "dft", "energy_above_hull_meV_per_atom": 6, "magnetic_order": "none"}, "notes_on_the_results": {"notes": ["HSE06 puts the valence top at Γ, so the holes' masses may differ from these."], "on_the_method": {"known_error": "We have no test on bands as narrow as its holes', whose masses depend strongly on the functional, and whose real carriers often hop as small polarons."}}, "run_times": {"this_property": ["r²SCAN single point with band energies, 2 runs (12 atoms, 100 k-points): 9 s (bands at 174 k-points) and 13 s (bands at 80 k-points) on 4 vCPUs (Intel Xeon).", "r²SCAN single point with band energies, 3 runs (12 atoms, 100 k-points): from 5 s (bands at 300 k-points) to 7 s (bands at 320 k-points) on 16 vCPUs, summing to 18 s.", "BoltzTraP2, band interpolation and Boltzmann transport (12 atoms, 5 bands, 514 irreducible k-points): 14 s on 4 vCPUs (AMD EPYC).", "Together these used 7.2 vCPU-minutes."]}}